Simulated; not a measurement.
{"formula": "MoS2", "space_group": "P6_3/mmc", "property": "a dopant's or impurity's charge states, levels and formation energy", "of": {"defect": "Co on Mo's site"}, "series": ["Guests on Mo's site in MoS2 (P6_3/mmc)", "Co on Mo's site in different crystals"], "results": {"r²SCAN+rVV10": {"method": {"name": "r²SCAN+rVV10 supercell at one k-point, searched from several starting structures in PBEsol, corrected for its size, and set against HSE06's band edges, with the energies of the states that are stable or nearly so from a larger supercell of 114 atoms at four k-points", "program": "VASP 6.6.1 for the supercells and the alignment of the band edges, and our DFT code for the host's permittivities, gap in HSE06 and competing phases, with our own scripts for the search, the relaxations and the size correction", "known_error": "As it's run here, against 45 measured levels of 3d metals on a site (19 in Si or Ge), this method was 0.21 eV off on average, or 17% of the gap (101% at worst), and mostly too high, where guessing mid-gap is 24% off. Any that it didn't find in the gap (8) count as at its edge. That missed our pass mark, since it often mistook the change from one guest to another. As it's run here, 30 levels of 3d metals were 0.19 eV from measured ones on average, or 22% of their mean depth, and mostly too high. Any that it didn't find in the gap (1) count as at its edge. The tests of the method as it's run here weren't blind: the calculation, and our rules for which values count, were refined after results on those cases had been seen, though nothing was fitted to them. With earlier builds and no larger supercell, a blind test passed our mark on 28 levels of Ti to Cu, nearly all in tetrahedral semiconductors, whose depths were 0.18 eV from measured ones on average (21% of the mean depth), though both in gaps of over 3.5 eV were 0.8 eV too high. Formation energies were checked only for 8 interstitial 3d metals in Si, and were 0.43 eV (16%) from measured ones on average, and mostly too low.", "formation_energies": "They are VASP's, all lowered by 0.01 eV, which is our DFT code's difference from it on single points at a charge of −1, each with its own elements. That is because VASP's PAW files here are lighter."}, "values": {"host_band_gap_in_HSE06_eV": 1.48, "stable_charges": [1, 0, -1, -2], "transition_levels": [{"charges": "+1/0", "above_valence_band_eV": 0.13, "below_conduction_band_eV": 1.35}, {"charges": "0/-1", "above_valence_band_eV": 0.63, "below_conduction_band_eV": 0.84}, {"charges": "-1/-2", "above_valence_band_eV": 0.91, "below_conduction_band_eV": 0.56}], "formation_energy_with_fermi_level_at_valence_band_top_eV": {"+1": 2.64, "0": 2.77, "-1": 3.4, "-2": 4.32, "-3": 6.19}, "formation_energy_with_fermi_level_in_mid_gap_eV": 2.67, "growth_for_these_energies": {"favours_the_defect": "most", "chemical_potentials_from_elements_at_0_K_eV": {"Co": -0.9, "Mo": -2.31}, "in_equilibrium_with": ["solid CoS₂ from the Materials Project"]}, "unpaired_electrons": {"+1": null, "0": 3, "-1": null, "-2": 5}}, "bader_charges": {"method": "Bader's partition of r²SCAN+rVV10's density in our DFT code, on VASP's structures and spins, in units of e. They are usually much smaller than formal charges.", "by_the_cell's_charge": {"+1": {"guest": 0.72, "atom_that_it_replaces": 1.32, "nearest_neighbours": [{"element": "S", "count": 6, "mean_charge": -0.55, "in_the_perfect_crystal": -0.66}]}, "0": {"guest": 0.75, "atom_that_it_replaces": 1.32, "nearest_neighbours": [{"element": "S", "count": 6, "mean_charge": -0.59, "in_the_perfect_crystal": -0.66}]}, "−1": {"guest": 0.81, "atom_that_it_replaces": 1.32, "nearest_neighbours": [{"element": "S", "count": 6, "mean_charge": -0.64, "in_the_perfect_crystal": -0.66}]}, "−2": {"guest": 0.9, "atom_that_it_replaces": 1.32, "nearest_neighbours": [{"element": "S", "count": 6, "mean_charge": -0.72, "in_the_perfect_crystal": -0.66}]}}}, "second_code": {"method": "Our DFT code repeated the stable states in r²SCAN+rVV10 as single points on VASP's structures and spins, with its own PAW files and its own energies of the elements. It then searched each for a lower electronic state, with the spin free and the atoms held. The structures, the band edges, any change in a larger supercell and any hydrogen-like estimate are taken from the first calculation, so those aren't checked.", "levels_above_valence_band": {"(+1/0)": {"VASP_eV": 0.13, "dft_eV": 0.13, "difference_as_percent_of_the_gap": -0.1}, "(0/−1)": {"VASP_eV": 0.63, "dft_eV": 0.62, "difference_as_percent_of_the_gap": -0.7}, "(−1/−2)": {"VASP_eV": 0.91, "dft_eV": 0.9, "difference_as_percent_of_the_gap": -1.2}}, "formation_energy_from_the_elements_in_mid_gap": {"VASP_eV": 4.09, "dft_eV": 4.08, "difference_as_percent": -0.2}, "search_by_charge": {"+1": "It found no state more than 0.05 eV lower.", "0": "It found no state more than 0.05 eV lower.", "−1": "It found no state more than 0.05 eV lower.", "−2": "It found no state more than 0.05 eV lower."}}}, "HSE06": {"method": {"name": "HSE06 supercell at one k-point, with the atoms relaxed from where r²SCAN+rVV10 left them after a search in PBEsol, and also from where the other hybrid did, and corrected for its size, with r²SCAN+rVV10's changes of energy in a larger supercell of 114 atoms at four k-points", "program": "Our DFT code, after the semilocal runs in VASP 6.6.1, with our own scripts for the search, the relaxations and the size correction", "known_error": "As it's run here, against 45 measured levels of 3d metals on a site (19 in Si or Ge), this method was 0.18 eV off on average, or 16% of the gap (101% at worst), where guessing mid-gap is 24% off. Any that it didn't find in the gap (7) count as at its edge. That missed our pass mark, since it often mistook the change from one guest to another. As it's run here, 30 levels of 3d metals were 0.18 eV from measured ones on average, or 21% of their mean depth. Any that it didn't find in the gap (5) count as at its edge. The tests of the method as it's run here weren't blind: the calculation, and our rules for which values count, were refined after results on those cases had been seen, though nothing was fitted to them."}, "values": {"host_band_gap_eV": 1.35, "stable_charges": [0, -1, -2], "transition_levels": [{"charges": "0/-1", "above_valence_band_eV": 0.32, "below_conduction_band_eV": 1.03}, {"charges": "-1/-2", "above_valence_band_eV": 0.71, "below_conduction_band_eV": 0.64}], "capture_of_a_carrier": {"check_of_the_relaxation_energy": {"method": "r²SCAN+rVV10 in VASP, on its own structures, corrected for each cell's size", "in_the_first_supercell_at_one_k_point_eV": 0.02, "in_114_atoms_with_four_k_points_eV": 0.01}, "charge_before": -2, "captures": "hole", "zero_phonon_line_eV": 0.71, "relaxation_energy_eV": 0.04, "mean_phonon_energy_meV": null, "huang_rhys_factor": null, "classical_barrier_to_nonradiative_capture_eV": null, "emission_peak_if_radiative_eV": 0.66, "emission_width_at_300_K_eV": 0.11}}}, "DD-RSH-CAM": {"method": {"name": "DD-RSH-CAM supercell at one k-point, with the atoms relaxed from where r²SCAN+rVV10 left them after a search in PBEsol, and also from where the other hybrid did, and corrected for its size, with r²SCAN+rVV10's changes of energy in a larger supercell of 114 atoms at four k-points", "program": "Our DFT code, after the semilocal runs in VASP 6.6.1, with our own scripts for the search, the relaxations and the size correction", "known_error": "As it's run here, against 42 measured levels of 3d metals on a site (19 in Si or Ge), this method was 0.23 eV off on average, or 19% of the gap (89% at worst), where guessing mid-gap is 24% off. Any that it didn't find in the gap (7) count as at its edge. That missed our pass mark, since it often mistook the change from one guest to another. It gave no value for 3 more. As it's run here, 27 levels of 3d metals were 0.44 eV from measured ones on average, or 51% of their mean depth. We count that as a miss. Any that it didn't find in the gap (7) count as at its edge. It gave no value for 3 more, which may be the harder ones. The tests of the method as it's run here weren't blind: the calculation, and our rules for which values count, were refined after results on those cases had been seen, though nothing was fitted to them."}, "values": {"host_band_gap_eV": 1.38, "stable_charges": [0, -1, -2], "transition_levels": [{"charges": "0/-1", "above_valence_band_eV": 0.31, "below_conduction_band_eV": 1.07}, {"charges": "-1/-2", "above_valence_band_eV": 0.65, "below_conduction_band_eV": 0.72}], "capture_of_a_carrier": {"check_of_the_relaxation_energy": {"method": "r²SCAN+rVV10 in VASP, on its own structures, corrected for each cell's size", "in_the_first_supercell_at_one_k_point_eV": 0.21, "in_114_atoms_with_four_k_points_eV": 0.25}, "charge_before": -1, "captures": "electron", "zero_phonon_line_eV": 0.72, "relaxation_energy_eV": 0.05, "mean_phonon_energy_meV": null, "huang_rhys_factor": null, "classical_barrier_to_nonradiative_capture_eV": null, "emission_peak_if_radiative_eV": 0.67, "emission_width_at_300_K_eV": 0.12}}}}, "formation_energy_from_the_elements_in_mid_gap": {"about": "The guest comes from its element at 0 K, and any atom that it replaces returns to its own, so no compound limits their chemical potentials. The Fermi level is in the middle of HSE06's gap, and each method has its own lowest charge there. The elements have r²SCAN's structures and magnetic orders in each method, but for weak moments and moves worth under 0.05 eV, and any change that r²SCAN found in a larger supercell is added in each. Unless it's noted otherwise, the r²SCAN and rev-vdW-DF2 values are VASP's, shifted by our DFT code's difference from it on single points in r²SCAN. The HSE06 value comes from the same code and supercells as its levels, with no dispersion forces. The rev-vdW-DF2 value comes from single points in VASP on r²SCAN's structures and spins, at each charge within 0.5 eV of the lowest in r²SCAN. HSE06's and rev-vdW-DF2's formation energies haven't been checked against measurements. HSE06's value rests on elemental Co and Mo, and a hybrid is poorly suited to a magnetic metal.", "r²SCAN+rVV10": {"program": "VASP, shifted towards our DFT code", "charge": -1, "energy_eV": 4.08}, "HSE06": {"program": "our DFT code", "charge": -1, "energy_eV": 3.99, "by_charge_with_fermi_level_at_valence_band_top_eV": {"0": 4.34, "−1": 4.66, "−2": 5.37}}, "rev-vdW-DF2": {"program": "VASP, shifted towards our DFT code", "charge": -1, "energy_eV": 4.01}, "agreement": {"on_the_sign": "they agree", "spread_eV": 0.09, "spread_as_percent_of_the_mean_size": 2}}, "explaining_quantities": {"about": "These are for the first supercell, and the charges that came out stable, except those whose energy is only an estimate. Each functional relaxes from the last one's structure, and stops once it's predicted to gain under 8 meV more (16 in r²SCAN, after its first step), so distances may be a few hundredths of an Å off its own minimum, or still the last one's. One k-point can split bonds that should be equal, by as much as 6% for a soft centre in a narrow gap, and so a splitting of that size doesn't show a real distortion. A guest's move off its site may be false too. Orbitals are Kohn–Sham ones at the supercell's one k-point, which misses the band edges, and count from that functional's own valence-band top with no correction for the cell's charge, so they aren't transition levels. The nearest atoms needn't all be bonded.", "host_band_edges_on_r²SCAN+rVV10's_structure_with_the_mean_potentials_aligned": {"r²SCAN+rVV10": {"valence_band_top_eV": 0.0, "conduction_band_bottom_eV": 1.02}, "HSE06": {"valence_band_top_eV": -0.29, "conduction_band_bottom_eV": 1.19}}, "host_static_permittivity_in_r²SCAN_principal_values": [5.8, 14.8, 14.8], "r²SCAN+rVV10": {"moments_and_shares": "within VASP's atomic spheres", "nearest_atoms_of_the_replaced_atom_Å": {"S": [2.4, 2.4, 2.4, 2.4, 2.4, 2.41]}, "by_charge": {"+1": {"is_settled": false, "no_atom_moved_in_this_functional": true, "nearest_atoms_Å": {"S": [2.24, 2.25, 2.27, 2.28, 2.35, 2.65]}, "guest_off_its_site_Å": 0.24, "largest_move_of_a_host_atom_Å": 0.18, "the_cell's_moment_μB": 2, "moment_on_the_guest_μB": 1.08, "highest_filled_orbital": {"eV": -0.38, "percent_on_the_guest": 3}, "lowest_empty_orbital": {"eV": -0.06, "percent_on_the_guest": 12}}, "0": {"no_atom_moved_in_this_functional": true, "nearest_atoms_Å": {"S": [2.23, 2.25, 2.25, 2.29, 2.39, 2.61]}, "guest_off_its_site_Å": 0.24, "largest_move_of_a_host_atom_Å": 0.17, "the_cell's_moment_μB": 3, "moment_on_the_guest_μB": 1.28, "highest_filled_orbital": {"eV": -0.07, "percent_on_the_guest": 11}, "lowest_empty_orbital": {"eV": 0.34, "percent_on_the_guest": 20}}, "-1": {"is_settled": false, "no_atom_moved_in_this_functional": true, "nearest_atoms_Å": {"S": [2.24, 2.24, 2.29, 2.29, 2.47, 2.48]}, "guest_off_its_site_Å": 0.12, "largest_move_of_a_host_atom_Å": 0.11, "the_cell's_moment_μB": 4, "moment_on_the_guest_μB": 1.72, "highest_filled_orbital": {"eV": 0.44, "percent_on_the_guest": 12}, "lowest_empty_orbital": {"eV": 0.88, "percent_on_the_guest": 39}}, "-2": {"no_atom_moved_in_this_functional": true, "nearest_atoms_Å": {"S": [2.37, 2.37, 2.37, 2.38, 2.38, 2.41]}, "guest_off_its_site_Å": 0.02, "largest_move_of_a_host_atom_Å": 0.04, "the_cell's_moment_μB": 5, "moment_on_the_guest_μB": 2.43, "highest_filled_orbital": {"eV": 0.74, "percent_on_the_guest": 8}, "lowest_empty_orbital": {"eV": 1.19, "percent_on_the_guest": 0}}}}, "HSE06": {"moments_and_shares": "Hirshfeld's and Voronoi's, in our DFT code", "nearest_atoms_of_the_replaced_atom_Å": {"S": [2.39, 2.39, 2.39, 2.39, 2.39, 2.39]}, "by_charge": {"0": {"nearest_atoms_Å": {"S": [2.4, 2.4, 2.41, 2.41, 2.42, 2.44]}, "guest_off_its_site_Å": 0.08, "largest_move_of_a_host_atom_Å": 0.09, "the_cell's_moment_μB": 3, "moment_on_the_guest_μB": 2.4, "highest_filled_orbital": {"eV": -0.39, "percent_on_the_guest": 3}, "lowest_empty_orbital": {"eV": 0.5, "percent_on_the_guest": 5}}, "-1": {"nearest_atoms_Å": {"S": [2.4, 2.4, 2.4, 2.4, 2.42, 2.42]}, "guest_off_its_site_Å": 0.06, "largest_move_of_a_host_atom_Å": 0.08, "the_cell's_moment_μB": 4, "moment_on_the_guest_μB": 2.48, "highest_filled_orbital": {"eV": 0.13, "percent_on_the_guest": 5}, "lowest_empty_orbital": {"eV": 1.03, "percent_on_the_guest": 5}}, "-2": {"nearest_atoms_Å": {"S": [2.39, 2.39, 2.4, 2.41, 2.41, 2.42]}, "guest_off_its_site_Å": 0.02, "largest_move_of_a_host_atom_Å": 0.05, "the_cell's_moment_μB": 5, "moment_on_the_guest_μB": 2.56, "highest_filled_orbital": {"eV": 0.74, "percent_on_the_guest": 5}, "lowest_empty_orbital": {"eV": 1.53, "percent_on_the_guest": 0}}}}, "DD-RSH-CAM": {"moments_and_shares": "Hirshfeld's and Voronoi's, in our DFT code", "nearest_atoms_of_the_replaced_atom_Å": {"S": [2.39, 2.39, 2.39, 2.39, 2.39, 2.39]}, "by_charge": {"0": {"nearest_atoms_Å": {"S": [2.42, 2.42, 2.44, 2.45, 2.47, 2.48]}, "guest_off_its_site_Å": 0.06, "largest_move_of_a_host_atom_Å": 0.11, "the_cell's_moment_μB": 3, "moment_on_the_guest_μB": 2.66, "highest_filled_orbital": {"eV": -0.39, "percent_on_the_guest": 2}, "lowest_empty_orbital": {"eV": 0.45, "percent_on_the_guest": 3}}, "-1": {"nearest_atoms_Å": {"S": [2.42, 2.42, 2.44, 2.44, 2.48, 2.49]}, "guest_off_its_site_Å": 0.04, "largest_move_of_a_host_atom_Å": 0.14, "the_cell's_moment_μB": 4, "moment_on_the_guest_μB": 2.69, "highest_filled_orbital": {"eV": 0.08, "percent_on_the_guest": 3}, "lowest_empty_orbital": {"eV": 0.95, "percent_on_the_guest": 4}}, "-2": {"nearest_atoms_Å": {"S": [2.42, 2.42, 2.44, 2.45, 2.45, 2.46]}, "guest_off_its_site_Å": 0.03, "largest_move_of_a_host_atom_Å": 0.08, "the_cell's_moment_μB": 5, "moment_on_the_guest_μB": 2.74, "highest_filled_orbital": {"eV": 0.67, "percent_on_the_guest": 4}, "lowest_empty_orbital": {"eV": 1.55, "percent_on_the_guest": 0}}}}}, "structure": {"host": {"relaxed_in": "r²SCAN+rVV10", "relaxed_by": "our DFT code", "cell": {"a": 3.173, "c": 12.436}, "sites": [["Mo", "2c", "1/3", "2/3", 0.25], ["S", "4f", "1/3", "2/3", 0.6249]], "starting_structure": "a measured one from the Crystallography Open Database"}, "defect_in_r²SCAN+rVV10": {"supercell_vectors_Å": [[9.52, 0.0, 0.0], [4.76, 8.244, 0.0], [0.0, 0.0, 12.436]], "the_16_nearest_atoms_from_the_guest_by_charge_Å": {"+1, not settled": [["S", -1.6, -0.66, -1.42], ["S", 1.51, -0.77, -1.48], ["S", 1.46, -0.73, 1.57], ["S", -1.57, -0.63, 1.52], ["S", -0.13, 1.92, -1.36], ["S", -0.14, 2.07, 1.65], ["Mo", 1.51, -2.58, 0.05], ["Mo", -1.69, -2.55, 0.07], ["Mo", 3.06, 0.18, 0.08], ["Mo", 1.45, 2.95, 0.09], ["Mo", -3.3, 0.23, 0.08], ["Mo", -1.74, 2.97, 0.11], ["S", -0.11, -3.47, -1.49], ["S", -0.1, -3.45, 1.62], ["S", 3.03, 2.02, -1.47], ["S", 3.04, 2.02, 1.63]], "0": [["S", -1.55, -0.67, -1.46], ["S", -1.52, -0.64, 1.53], ["S", 1.57, -0.69, -1.46], ["S", 1.55, -0.67, 1.54], ["S", -0.01, 1.94, -1.38], ["S", -0.01, 2.05, 1.6], ["Mo", -1.6, -2.53, 0.04], ["Mo", 1.62, -2.53, 0.04], ["Mo", 3.2, 0.24, 0.06], ["Mo", -3.2, 0.25, 0.05], ["Mo", 1.59, 2.99, 0.08], ["Mo", -1.61, 3.0, 0.08], ["S", 0.01, -3.42, -1.5], ["S", 0.01, -3.41, 1.6], ["S", 3.16, 2.07, -1.49], ["S", -3.17, 2.08, -1.49]], "-1, not settled": [["S", -1.51, -0.76, 1.48], ["S", -1.5, -0.76, -1.49], ["S", 1.55, -0.78, 1.49], ["S", 1.55, -0.78, -1.5], ["S", 0.0, 1.95, 1.51], ["S", 0.0, 1.96, -1.52], ["Mo", -1.58, -2.66, 0.0], ["Mo", 1.61, -2.66, 0.0], ["Mo", -3.19, 0.13, 0.0], ["Mo", 3.2, 0.12, 0.0], ["Mo", -1.58, 2.91, -0.01], ["Mo", 1.59, 2.91, -0.01], ["S", 0.02, -3.55, 1.55], ["S", 0.02, -3.55, -1.56], ["S", -3.15, 1.96, 1.54], ["S", -3.15, 1.96, -1.55]], "-2": [["S", -1.58, -0.89, -1.52], ["S", 1.57, -0.9, -1.53], ["S", -1.58, -0.89, 1.53], ["S", 1.58, -0.9, 1.54], ["S", -0.01, 1.84, 1.52], ["S", -0.01, 1.86, -1.54], ["Mo", 1.6, -2.75, 0.0], ["Mo", 3.19, 0.0, 0.0], ["Mo", -1.61, -2.75, 0.0], ["Mo", 1.58, 2.79, 0.0], ["Mo", -3.21, 0.01, 0.0], ["Mo", -1.6, 2.79, 0.0], ["S", 0.0, -3.64, -1.54], ["S", 0.0, -3.64, 1.55], ["S", 3.15, 1.85, 1.55], ["S", 3.16, 1.84, -1.54]]}}}, "notes": {"on all the methods": ["Charges from +1 to −3 were calculated, in a supercell of 54 atoms whose images lie 9.5 Å apart. There, at one mean-value k-point, away from Γ, VASP relaxed 91 defect structures with PBEsol, and then, with r²SCAN+rVV10, the best at each charge that the defect held. A relaxation stops, often at its first step in the second functional, once it is predicted to gain under 4 meV more in the first or 8 meV in the second (16 after its first step), and that gain is counted. One that runs out of steps may have up to 50 meV left. The size correction (after Kumagai and Oba) uses a static permittivity of 5.8 to 14.8 by axis. That correction takes the crystal as uniform, and served for the search's comparisons of sites, structures and spins in PBEsol and r²SCAN+rVV10, and for relaxation energies. For the formation energies and levels it was then replaced, in each functional and supercell, by a like correction for a Gaussian charge in a stack of dielectric slabs, one for each layer, with 0.7 Å of vacuum between them and the same overall permittivities. That includes a dipole across the nearest gap between layers, whose size was matched to the far atoms' potentials. None of the tests against measurements used the slabs. Of the structures in PBEsol, 44 began from random distortions, at charges of +1, 0, −1, −2 and −3. Where PBEsol left other forms near the best there, the lowest few were relaxed in r²SCAN+rVV10 too. Last, six in PBEsol began from the best structure of a nearby charge, which led to a lower state at a charge of +1. That stage, with its finds carried to nearby charges, lowered the first supercell's own state by 0.05 eV at +1. Since the first supercell's size can decide between close structures, one more of them, at a charge of +1, was relaxed in r²SCAN+rVV10 in a larger one too. No clearly lower state came of that.", "Only the nearest neighbours are listed, so longer bonds may be left out.", "Every value leaves out spin–orbit coupling, which in r²SCAN+rVV10 hardly changes the host's gap.", "The host was relaxed with its symmetry kept. On a coarser k-mesh that both codes took, VASP's gap with the supercell's PAW files differs from our DFT code's in HSE06 by +0.013 eV (+0.9%), and in DD-RSH-CAM by +0.011 eV (+0.7%).", "DD-RSH-CAM's share of exact exchange comes from the electronic permittivity in r²SCAN, and wasn't made self-consistent. Fitted to the screening in the random-phase approximation on r²SCAN's bands, its inverse range is 1.39 Å⁻¹.", "The search can still miss a lower structure. In 91 settled defects of a random sample, twelve further random starting structures at each charge that they held lowered the least energy at some Fermi level by over 0.1 eV in 11, in r²SCAN's first supercell. The median of those falls was 0.4 eV (17% of the gap), and the largest 1.9 eV. Counting unstable charges too, 27 of 424 states fell by over 0.1 eV. This record's values include no such further random structures.", "At a charge of +1, the search's last stage replaced its earlier state, for a gain of under 0.5 eV. That earlier state could still be the lower in a larger supercell or a hybrid.", "To scale any error here, 0.1 eV is 6.8% of this crystal's gap in HSE06. The tests and other runs of ours that the methods' notes cite mostly used earlier builds of the programs."], "on r²SCAN+rVV10": ["Aligned by the mean electrostatic potential, HSE06's valence-band top lies 0.29 eV below r²SCAN+rVV10's, and its conduction-band bottom 0.17 eV above r²SCAN+rVV10's, whose gap is 1.02 eV with the supercell's settings. Unless it is said below, a deep level stays put while those edges move, so its depth changes by that edge's shift.", "With r²SCAN+rVV10, VASP also relaxed the states that are stable or nearly so in a larger supercell, of 114 atoms whose images lie 13.8 Å apart, and corrected them likewise. That changed their energies by +0.17 eV at +1, +0.11 eV at 0, +0.10 eV at −1 and −0.04 eV at −2. In that cell they and the perfect crystal were last relaxed with four k-points in place of one, which by itself changed their energies by up to 0.01 eV. The results include those changes, while the structures and the relaxation that follows a capture are the first cell's. Any other charge takes the change of the nearest one that was repeated. Counting from the valence-band top, the first cell alone gave (+1/0) at 0.19 eV; (0/−1) at 0.65 eV; (−1/−2) at 1.06 eV. A still larger cell might move (−1/−2) and the formation energy by up to as much again, either way.", "At a charge of −1, with four unpaired electrons and 46% of the atoms' spin on one Co, it has 6 S at 2.24 to 2.48 Å, where Mo had 6 S at 2.40 Å. At a charge of −2, with five unpaired electrons and 53% of the atoms' spin on one Co, it has 6 S at 2.37 to 2.41 Å, where Mo had 6 S at 2.40 Å. At a charge of 0, with three unpaired electrons and 44% of the atoms' spin on one Co, it has 6 S at 2.23 to 2.61 Å, where Mo had 6 S at 2.40 Å. At a charge of +1, with two unpaired electrons and 46% of the atoms' spin on one Co, it has 6 S at 2.24 to 2.65 Å, where Mo had 6 S at 2.40 Å.", "At a charge of 0 the defect can capture an electron from the conduction-band bottom, which frees 0.84 eV. The atoms then move, by 1.6 amu^½ Å in mass-weighted distance, and give 0.11 eV to phonons, so the emission peaks at 0.74 eV. By the forces that set off that motion, the phonons' mean energy is 27 meV, and so the Huang–Rhys factor is 4.0. That makes the band 0.13 eV wide at half its height in the cold, and 0.18 eV at 300 K. The two states' parabolas cross 1.2 eV up, which is the classical barrier to capture without light. Any error in HSE06's gap passes into these energies. Stiff modes rule the phonons' mean energy, so the Huang–Rhys factor is a lower bound. This isn't the light of a transition within Co's own d or f shells, which wasn't calculated. In our tests of an earlier version of this method in GaN, emission peaks were 0.15 to 0.9 eV too low, or 4 to 26% of its gap.", "Each layer's mean position in its plane was held, since in a supercell one defect can make whole layers slide, as it couldn't in a large crystal. Where Co has a partly filled d or f shell, its levels are less sure, since r²SCAN misplaces such a shell. The spin isn't settled, since in the first supercell, with no unpaired electrons the charge of +1 lies only about 0.05 eV higher than with two; and with no unpaired electrons the charge of −1 lies only about 0.04 eV higher than with four.", "The level (+1/0) lies inside r²SCAN's own valence band, and would leave the gap if it moved with that edge to HSE06's.", "The chemical potentials rest on energies at 0 K in r²SCAN+rVV10, by our DFT code, of the elements, the host and any competing phases, each relaxed within its symmetry and searched for lower magnetic states in small cells. Those phases were picked from lists of known and predicted crystals by earlier calculations and learned potentials' estimates, so one may have been missed. Unmeasured cells that seem to be only the host with a little of the guest weren't counted.", "The formation energy depends only on the difference between the two chemical potentials, and other pairs may give the same."], "on HSE06": ["Our DFT code then relaxed the perfect cell and 15 of the defect's structures in HSE06, on the same lattice but without dispersion forces. The perfect cell's atoms moved by up to 0.02 Å, which gained 0.14 eV, and the defect's structures were given the same moves beforehand. The valence-band top and the gap of 1.35 eV are HSE06's by our DFT code for the crystal's own cell, whose atoms were relaxed likewise, but on a k-mesh and with its symmetry kept. That narrowed the gap by 0.13 eV.", "At each structure's end our DFT code searched for a lower electronic state, with the net spin free. The atoms were held in that search, so it can miss a state that is lower only once they have moved. For the states that count it found none more than 0.03 eV lower.", "At a charge of 0 the defect was also relaxed from the structure and spin that it has in DD-RSH-CAM, which gave the state that counts, whose gain on relaxing is from there. At a charge of −1 the defect was also relaxed from the structure and spin that it has in DD-RSH-CAM, which gave the state that counts, whose gain on relaxing is from there. At a charge of −3 the defect was also relaxed from the structure and spin that it has in DD-RSH-CAM, which gave the state that counts, whose gain on relaxing is from there.", "With r²SCAN+rVV10, VASP also relaxed the states that are stable or nearly so in a larger supercell, of 114 atoms whose images lie 13.8 Å apart, and corrected them likewise. That changed their energies by +0.17 eV at +1, +0.11 eV at 0, +0.10 eV at −1 and −0.04 eV at −2. In that cell they and the perfect crystal were last relaxed with four k-points in place of one, which by itself changed their energies by up to 0.01 eV. HSE06 wasn't run in that cell, and its energies at those charges are given the same changes. A still larger cell might move a level by up to as much again, either way. Any other charge takes the change of the nearest one that was repeated.", "As the Fermi level rises through the gap, the defect's charge goes from 0 to −1, then −2. (0/−1) lies 0.32 eV above the valence-band top and 1.03 eV below the conduction-band bottom. (−1/−2) lies 0.71 eV above the valence-band top and 0.64 eV below the conduction-band bottom. No positive state was found to be stable in the gap (though the crossing (+1/0) lies only 0.11 eV inside the valence band).", "Counting from the valence-band top, the study from r²SCAN+rVV10's energies, in HSE06's gap of 1.48 eV on r²SCAN's structure, has (+1/0) at 0.13 eV; (0/−1) at 0.63 eV; (−1/−2) at 0.91 eV.", "At a charge of −1, with four unpaired electrons and 58% of the atoms' spin on one Co, it has 6 S at 2.41 Å, where Mo had 6 S at 2.39 Å. At a charge of 0, with three unpaired electrons and 53% of the atoms' spin on one Co, it has 6 S at 2.40 to 2.44 Å, where Mo had 6 S at 2.39 Å. At a charge of −2, with five unpaired electrons and 51% of the atoms' spin on one Co, it has 6 S at 2.39 to 2.42 Å, where Mo had 6 S at 2.39 Å.", "The defect's own relaxation in HSE06 gained 0.06 eV at +1, 0.04 eV at 0, 0.06 eV at −1, 0.05 eV at −2 and 0.05 eV at −3.", "At a charge of −2 the defect can capture a hole from the valence-band top, which frees 0.71 eV. The atoms then move, by 0.8 amu^½ Å in mass-weighted distance, and give 0.04 eV to phonons, so the emission peaks at 0.66 eV. They relax too little within the cell for the phonons' energy to be told from noise, but by a classical estimate the band is 0.11 eV wide at half its height at 300 K. As it came, that energy is 35 meV, for a Huang–Rhys factor of 1.3, which is only for information. The two states' parabolas cross 2.5 eV up, which is the classical barrier to capture without light. Any error in HSE06's gap passes into these energies. This isn't the light of a transition within Co's own d or f shells, which wasn't calculated. With so little relaxation the barrier can't be told from noise either. This hybrid's light, as it's calculated here, wasn't checked against measurement.", "Each layer's mean position in its plane was held, since in a supercell one defect can make whole layers slide, as it couldn't in a large crystal. Where Co has a partly filled d or f shell, its levels are less sure, since its starting structures and spins come from semilocal functionals, and a hybrid too can misplace such a shell."], "on DD-RSH-CAM": ["Our DFT code then relaxed the perfect cell and 15 of the defect's structures in DD-RSH-CAM, on the same lattice but without dispersion forces. The perfect cell's atoms moved by up to 0.02 Å, which gained 0.14 eV, and the defect's structures were given the same moves beforehand. The valence-band top and the gap of 1.38 eV are DD-RSH-CAM's by our DFT code for the crystal's own cell, whose atoms were relaxed likewise, but on a k-mesh and with its symmetry kept. That narrowed the gap by 0.11 eV. DD-RSH-CAM's share of exact exchange falls from 100% at short range to 8% at long range, which is the inverse of the crystal's electronic permittivity, and is half way between at 0.3 Å. Where a band edge is made of d levels whose shell isn't full, DD-RSH-CAM's gap can be far too wide: by 1 to 3 eV in the monoxides from MnO to NiO (Liu et al., 2020, J. Phys.: Condens. Matter 32, 015502). In our tests it is 0.7 eV too wide in TiO₂, whose shell is empty, and in LiCoO₂, whose cobalt has no moment, it is 6.5 eV where HSE06 gives 4.2.", "At each structure's end our DFT code searched for a lower electronic state, with the net spin free. The atoms were held in that search, so it can miss a state that is lower only once they have moved. At a charge of −3 the state that counts is that search's, with four unpaired electrons, and lies 0.12 eV below the state with two unpaired electrons from which the search began, which is part of its gain on relaxing.", "At a charge of +1 the defect was also relaxed from the structure and spin that it has in HSE06, which gave no clearly lower state that it holds tightly. At a charge of 0 the defect was also relaxed from the structure and spin that it has in HSE06, which gave no clearly lower state that it holds tightly. At a charge of −1 the defect was also relaxed from the structure and spin that it has in HSE06, which gave no clearly lower state that it holds tightly.", "With r²SCAN+rVV10, VASP also relaxed the states that are stable or nearly so in a larger supercell, of 114 atoms whose images lie 13.8 Å apart, and corrected them likewise. That changed their energies by +0.17 eV at +1, +0.11 eV at 0, +0.10 eV at −1 and −0.04 eV at −2. In that cell they and the perfect crystal were last relaxed with four k-points in place of one, which by itself changed their energies by up to 0.01 eV. DD-RSH-CAM wasn't run in that cell, and its energies at those charges are given the same changes. A still larger cell might move a level by up to as much again, either way. Any other charge takes the change of the nearest one that was repeated.", "As the Fermi level rises through the gap, the defect's charge goes from 0 to −1, then −2. (0/−1) lies 0.31 eV above the valence-band top and 1.07 eV below the conduction-band bottom. (−1/−2) lies 0.65 eV above the valence-band top and 0.72 eV below the conduction-band bottom. No positive state was found to be stable in the gap (though the crossing (+1/0) lies only 0.24 eV inside the valence band).", "Counting from the valence-band top, the study from r²SCAN+rVV10's energies, in HSE06's gap of 1.5 eV, has (+1/0) at 0.13 eV; (0/−1) at 0.63 eV; (−1/−2) at 0.91 eV. That puts (+1/0) 1.35 eV, (0/−1) 0.84 eV and (−1/−2) 0.57 eV below HSE06's conduction-band bottom.", "At a charge of −1, with four unpaired electrons and 65% of the atoms' spin on one Co, it has 6 S at 2.42 to 2.49 Å, where Mo had 6 S at 2.39 Å. At a charge of 0, with three unpaired electrons and 59% of the atoms' spin on one Co, it has 6 S at 2.42 to 2.48 Å, where Mo had 6 S at 2.39 Å. At a charge of −2, with five unpaired electrons and 54% of the atoms' spin on one Co, it has 6 S at 2.42 to 2.46 Å, where Mo had 6 S at 2.39 Å.", "The defect's own relaxation in DD-RSH-CAM gained 0.61 eV at +1, 0.78 eV at 0, 0.75 eV at −1, 0.20 eV at −2 and 0.96 eV at −3.", "At a charge of −1 the defect can capture an electron from the conduction-band bottom, which frees 0.72 eV. The atoms then move, by 1.1 amu^½ Å in mass-weighted distance, and give 0.05 eV to phonons, so the emission peaks at 0.67 eV. They relax too little within the cell for the phonons' energy to be told from noise, but by a classical estimate the band is 0.12 eV wide at half its height at 300 K. As it came, that energy is 40 meV, for a Huang–Rhys factor of 1.3, which is only for information. The two states' parabolas cross 2.2 eV up, which is the classical barrier to capture without light. Any error in DD-RSH-CAM's gap passes into these energies. This isn't the light of a transition within Co's own d or f shells, which wasn't calculated. With so little relaxation the barrier can't be told from noise either. This hybrid's light, as it's calculated here, wasn't checked against measurement.", "Each layer's mean position in its plane was held, since in a supercell one defect can make whole layers slide, as it couldn't in a large crystal. Where Co has a partly filled d or f shell, its levels are less sure, since its starting structures and spins come from semilocal functionals, and a hybrid too can misplace such a shell."]}, "run_times": ["HSE06 single point, with a search for lower states, in our DFT code, 2 runs (54 atoms): 13 to 19 s each on one H200.", "HSE06 relaxation, with a search for lower states, in our DFT code, 15 runs (54 atoms): 15 to 100 s each on one H200.", "HSE06 band edges of the host in our DFT code, 2 runs (6 atoms): 7 to 14 s each on 16 vCPUs (AMD EPYC, Intel Xeon).", "HSE06 relaxation of the host's own cell in our DFT code (6 atoms): 13 s on 8 vCPUs (AMD EPYC).", "HSE06 relaxation, with a search for lower states, in our DFT code (54 atoms): 2,262 s on 8 vCPUs (Intel Xeon).", "DD-RSH-CAM single point, with a search for lower states, in our DFT code (54 atoms): 23 s on one H200.", "DD-RSH-CAM relaxation, with a search for lower states, in our DFT code, 14 runs (54 atoms): 13 to 108 s each on one H200.", "DD-RSH-CAM band edges of the host in our DFT code, 2 runs (6 atoms): 8 to 22 s each on 16 vCPUs (AMD EPYC, Intel Xeon).", "DD-RSH-CAM relaxation of the host's own cell in our DFT code (6 atoms): 11 s on 8 vCPUs (AMD EPYC).", "DD-RSH-CAM relaxation, with a search for lower states, in our DFT code, 2 runs (54 atoms): 3,923 to 5,065 s each on 8 vCPUs (Intel Xeon).", "DD-RSH-CAM single point, with a search for lower states, in our DFT code (54 atoms): 38 s on one H100.", "HSE06 single point of a reference in our DFT code, 2 runs (1 to 2 atoms): 22 to 239 s each on 8 vCPUs (AMD EPYC).", "r²SCAN+rVV10 single point, with a search for lower states, in our DFT code, 5 runs (54 atoms): 81 to 183 s each on 8 vCPUs (AMD EPYC, Intel Xeon).", "r²SCAN+rVV10 single point of a reference in our DFT code, 2 runs (1 to 2 atoms): 8 to 22 s each on 8 vCPUs (AMD EPYC)."]}